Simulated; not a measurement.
{"formula": "BaUON2", "space_group": "P4/mmm", "property": "refractive index and optical absorption", "method": {"name": "r²SCAN by independent particles, moved to HSE06's gap, without excitons, local fields, phonons or spin–orbit coupling", "program": "dft", "known_error": "In our tests on 54 crystals with direct gaps over 1.2 eV, it missed the refractive index measured below the gap by 3% on average, while Abbe numbers were about a quarter too high, and absorption near the edge was often only half the measured."}, "notes": ["The onsets share the error of HSE06's gap. In our three tests on gaps that end in an empty f level, HSE06 without spin–orbit coupling lay 0 to 1.1 eV above the measured optical gap.", "The remaining notes are on the crystal's structure and ground state.", "In our tests against measurement, r²SCAN bound U₂N₃ too strongly, by 0.12 to 0.15 eV per atom, though it had UN's formation energy right.", "The ground state's two gaps alone don't show whether spin–orbit coupling has inverted the bands.", "With spin–orbit coupling a gap in r²SCAN is usually too narrow, unless the bands are inverted, so it needn't be nearer the real one than the gap without."], "caution": "Some of these results are doubtful; see the notes after them.", "structure": {"cell": {"a": 4.257, "c": 4.461}, "sites": [["Ba", "1a", 0, 0, 0], ["U", "1d", 0.5, 0.5, 0.5], ["O", "1c", 0.5, 0.5, 0], ["N", "2e", 0, 0.5, 0.5]], "relaxed_in": "r²SCAN", "starting_structure": "a calculated one from the Alexandria database"}, "values": {"refractive_index_at_long_wavelengths": 2.85, "electronic_permittivity": 8.11, "refractive_index_at_589_nm": 3.11, "refractive_index_at_589_nm_by_polarisation": {"across c": 3.37, "along c": 2.58}, "birefringence_at_long_wavelengths": 0.652, "birefringence_at_589_nm": 0.792, "abbe_number": null, "onset_of_direct_absorption_at_1_per_μm_eV": 1.72, "onset_above_band_gap_eV": 0.28, "onset_of_direct_absorption_at_10_per_μm_eV": 1.91, "direct_absorption_at_589_nm_per_μm": 16, "efficiency_of_an_ideal_solar_cell_0.5_μm_thick_by_direct_absorption_percent": 23.8}, "ground_state": {"method": "r²SCAN", "program": "dft", "energy_above_hull_meV_per_atom": 0, "magnetic_order": "none"}, "notes_on_the_results": {"notes": ["Every transition is moved up by 0.71 eV, which makes the least direct gap 1.44 eV, as in HSE06. That is also its band gap.", "The transition across r²SCAN's least direct gap, at A, is forbidden or nearly so: its Kane energy 2|p|²/m is under 0.01 eV. The first transition at that point whose mean Kane energy is 1 eV or more lies 0.38 eV higher.", "Some polarisation reaches 1 per μm at 1.70 eV, and at 2.52 eV all of them do, a spread of 0.82 eV. By axis, it is first reached at 1.70 eV across c and 2.52 eV along c.", "Up to 8 eV, the mean ε₂, smoothed by 0.1 eV, has peaks of 4.7 at 2.1 eV, 7.0 at 3.4 eV and 12 at 5.6 eV.", "Light of 589 nm lies above the direct gap, so the index there is the real part of a complex one, which we haven't tested and which can change fast with the wavelength. The mean index doesn't rise from 656 nm to 486, where it is 3.58 and 2.90, so it has no Abbe number.", "Sunlight (AM1.5G) offers 31.3 mA/cm² above the band gap of 1.44 eV, of which a film 500 nm thick on a mirror, with no reflection at its front, absorbs 22.8. With only the radiative loss of a perfect absorber with that gap, a film's efficiency would be 23.8%.", "With an empty 5f shell, the real absorption can begin far under HSE06's gap. UO₃'s begins about 1 eV under it (Wei et al., Chem. Sci. 16, 6744, 2025), and uranyl salts absorb from 2.5 eV (Skrodzki et al., Sci. Rep. 8, 11629, 2018), though our HSE06 gives UO₂F₂ a gap of 5.0 eV. If p, d or f levels of uranium form a band edge, spin–orbit coupling mixes them, which can brighten a weak or forbidden transition, though not one that parity forbids, and can shrink the spread between polarisations. r²SCAN misplaces the f levels of uranium, so the transitions from or to them are unreliable.", "Spin–orbit coupling, which is left out, narrows the least direct gap by 0.31 eV, and may move the onsets by as much. A solar cell's efficiency could be far from this one.", "The remaining notes are on the crystal's structure and ground state.", "At its size, the gap in r²SCAN is typically 20 to 40% too narrow, by our tests, and can be under half the real one."]}, "run_times": {"this_property": ["HSE06 single point with band energies (5 atoms, 216 k-points, bands at 3 k-points): 32 s on 16 vCPUs (Intel Xeon).", "r²SCAN single point with independent-particle optics (5 atoms, 392 k-points, 196-point k-mesh for the optics, 55 bands, k·p interpolation between the k-points): 36 s on 4 vCPUs (Intel Xeon).", "r²SCAN single point with independent-particle optics (5 atoms, 392 k-points, 1 k-point for the optics, 25 empty bands): 14 s on 4 vCPUs (Intel Xeon).", "Together these used 12 vCPU-minutes."]}}